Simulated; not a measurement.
{"formula": "FeTa3S6", "space_group": "P6_322", "property": "plasma frequency and Fermi velocity", "method": {"name": "r²SCAN", "program": "The DFT code and BoltzTraP2 26.3.1", "known_error": "In our tests on 28 metals, its plasma frequencies missed the measured ones by 13% in the median and were mostly too high, most of all in the magnets Fe and FeSn, at 1.7 and 2.6 times the measured."}, "notes": ["BoltzTraP2 interpolated the bands from 292 irreducible k-points. The sums over the Fermi surface are at 300 K, without spin–orbit coupling, averaged over magnetic domains. The plasma frequency is Drude's, unscreened. All electrons are taken to have one mean free path λ, which isn't calculated. Correlations that make electrons heavier are left out.", "These are the figures of the magnetic order that is given, and can change much with that order.", "The remaining notes are on the crystal's structure and ground state.", "Without a U, r²SCAN can turn an insulating sulfide or selenide with moments into a metal, as r²SCAN did GaV₄S₈ in our tests, though most such metals had no gap in HSE06 either.", "r²SCAN can give a metal moments that are too large, or that the real one lacks, and can choose the wrong order."], "caution": "The crystal's structure or ground state is in some doubt; see the notes after the results.", "structure": {"cell": {"a": 5.775, "c": 12.308}, "sites": [["Fe", "2c", "1/3", "2/3", 0.25], ["Ta", "2a", 0, 0, 0], ["Ta", "4f", "1/3", "2/3", 0.5018], ["S", "12i", 0, 0.3323, 0.3734]], "relaxed_in": "r²SCAN", "starting_structure": "a calculated one from the Materials Project"}, "values": {"plasma_frequency_eV": 2.26, "rms_fermi_velocity_1e5_m_per_s": 3.33, "resistivity_times_mean_free_path_1e-16_ohm_m2": 33.5, "lowest_plasma_frequency_eV": 0.96, "highest_plasma_frequency_eV": 2.69, "resistivity_times_mean_free_path_along_best_axis_1e-16_ohm_m2": 23.9, "resistivity_times_mean_free_path_along_worst_axis_1e-16_ohm_m2": 172, "spin_polarisation_of_current_percent": 47}, "ground_state": {"method": "r²SCAN", "program": "dft", "energy_above_hull_meV_per_atom": 0, "magnetic_order": "ferromagnetic", "kind_of_order_is_decided_in_this_method": false}, "notes_on_the_results": {"notes": ["The plasma frequency is 2.69 eV in the ab plane and 0.96 along c, with a root mean square of 2.26.", "The resistivity times λ is 23.9 × 10⁻¹⁶ Ω m² in the ab plane and 172 along c, with a harmonic mean of 33.5.", "The mean plasma frequency is 1.94 eV for the majority spin and 1.16 eV for the minority spin, which add in squares. In these sums the two spins have 0.18 and 0.13 states per eV and atom, with root-mean-square velocities of 3.77 and 2.63 × 10⁵ m/s. With one relaxation time, the current's spin polarisation is 47%, in favour of the majority spin.", "The remaining notes are on the crystal's structure and ground state.", "The magnetic order is undecided, since the lowest states are too close to rank with confidence.", "A distortion to a lower symmetry shifts atoms by up to 0.01 Å, which is averaged out in the structure that is given."]}, "run_times": {"this_property": ["r²SCAN single point with band energies, 5 runs (20 atoms, 288 k-points, spin-polarised): from 2.3 min (bands at 50 k-points) to 4.2 min (bands at 320 k-points) on 16 vCPUs (AMD EPYC), summing to 16 min.", "BoltzTraP2, band interpolation and Boltzmann transport, 3 runs (20 atoms, 14 bands): from 3 s (50 irreducible k-points) to 4 s (292 irreducible k-points) on 4 vCPUs (AMD EPYC), summing to 10 s.", "Together these used 4.2 vCPU-hours."]}}